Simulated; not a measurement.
{"formula": "BaSrIn2", "space_group": "Fm-3m", "property": "plasma frequency and Fermi velocity", "method": {"name": "r²SCAN", "program": "The DFT code and BoltzTraP2 26.3.1", "known_error": "In our tests on 28 metals, its plasma frequencies missed the measured ones by 13% in the median and were mostly too high, most of all in the magnets Fe and FeSn, at 1.7 and 2.6 times the measured."}, "notes": ["BoltzTraP2 interpolated the bands from 816 irreducible k-points. The sums over the Fermi surface are at 300 K, without spin–orbit coupling. The plasma frequency is Drude's, unscreened. All electrons are taken to have one mean free path λ, which isn't calculated. Correlations that make electrons heavier are left out."], "caution": "The crystal's structure or ground state is in some doubt; see the notes after the results.", "values": {"plasma_frequency_eV": 4.01, "rms_fermi_velocity_1e5_m_per_s": 6.08, "resistivity_times_mean_free_path_1e-16_ohm_m2": 20.4}, "structure": {"cell": {"a": 8.331}, "sites": [["Ba", "4a", 0, 0, 0], ["Sr", "4b", 0.5, 0.5, 0.5], ["In", "8c", 0.25, 0.25, 0.25]], "relaxed_in": "r²SCAN", "starting_structure": "a calculated one from the Alexandria database"}, "ground_state": {"method": "r²SCAN", "program": "dft", "energy_above_hull_meV_per_atom": 46, "magnetic_order": "none"}, "notes_on_the_results": {"notes": ["On their own k-mesh, these sums have 0.60 states per eV and atom at the Fermi level.", "The remaining notes are on the crystal's structure and ground state.", "Another structure of this formula, one from Alexandria in space group P4/mmm, lies 17 meV per atom below the crystal."]}, "run_times": {"this_property": ["r²SCAN single point with band energies, 8 runs (4 atoms, 7×7×7 k-mesh): from 5 s (bands at 56 k-points) to 22 s (bands at 320 k-points) on 4 vCPUs, summing to 1.9 min.", "r²SCAN single point with band energies (4 atoms, 7×7×7 k-mesh, bands at 816 k-points): 11 s on 16 vCPUs (Intel Xeon).", "BoltzTraP2, band interpolation and Boltzmann transport, 5 runs (4 atoms): from 8 s (3 bands, 29 irreducible k-points) to 16 s (4 bands, 816 irreducible k-points) on 4 vCPUs (Intel Xeon), summing to 50 s.", "Together these used 14 vCPU-minutes."]}}